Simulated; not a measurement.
{"formula": "Fe3Pd12Ga", "space_group": "P4/mmm", "property": "magnetocrystalline anisotropy and orbital moments", "method": {"name": "r²SCAN with spin–orbit coupling, in the projected form, by second variation, summed by tetrahedra", "program": "dft", "known_error": "On 20 ferromagnetic metals in our tests, given their measured structures and orders, it had the measured easy direction for 16 and the anisotropy constant within a factor of two for 10, but another order can reverse its sign. r²SCAN has no unique form for spins that can tilt. On 60 random magnets with small cells, in the DFT code but with smearing, older PAW data and coarser k-meshes, the spin–orbit part in its multicollinear form, which we trust less, differed from the projected form's by a median of 21%, and had the other sign for 6. In the projected form, second variation came within 10% of self-consistent runs for 56 of the 58 of those that had both."}, "notes": ["These values belong to the calculated collinear order, which may well not be the real one, and another order would have others.", "The anisotropy is for 0 K, and includes the dipolar energy. We haven't tested the orbital moments against measurements.", "An element's sites are numbered as they come in the structure.", "The remaining notes are on the crystal's structure and ground state.", "r²SCAN puts the magnetic metals Cr, Fe and Co too low in energy beside many of their compounds, so one that has been made can seem unstable, most of all where that element is among its competing phases.", "r²SCAN can give a metal moments that are too large, or that the real one lacks, and can choose the wrong order."], "caution": "The crystal's structure or ground state is in some doubt; see the notes after the results.", "structure": {"cell": {"a": 3.87, "c": 15.436}, "sites": [["Fe", "1a", 0, 0, 0], ["Fe", "2g", 0, 0, 0.2511], ["Pd", "1c", 0.5, 0.5, 0], ["Pd", "1d", 0.5, 0.5, 0.5], ["Pd", "2h", 0.5, 0.5, 0.2483], ["Pd", "4i", 0, 0.5, 0.1241], ["Pd", "4i", 0, 0.5, 0.3729], ["Ga", "1b", 0, 0, 0.5]], "relaxed_in": "r²SCAN", "starting_structure": "a calculated one from the Alexandria database"}, "values": {"anisotropy_constant_MJ_per_m3": -0.13, "anisotropy_energy_meV_per_magnetic_atom": -0.062, "easy_plane_at_right_angles_to": "c", "direction_is_clear_of_the_k_point_error": true, "field_that_turns_it_out_of_the_plane_T": 0.47, "spin_magnetisation_T": 0.68, "orbital_moments_μB": {"spins along c": {"Fe1": 0.067, "Fe2": 0.061, "Pd1": 0.039, "Pd2": 0.002, "Pd3": 0.035, "Pd4": 0.034, "Pd5": 0.023}, "spins along [110]": {"Fe1": 0.067, "Fe2": 0.06, "Pd1": 0.037, "Pd2": 0.009, "Pd3": 0.032, "Pd4": 0.035, "Pd5": 0.023}}}, "ground_state": {"method": "r²SCAN", "program": "dft", "energy_above_hull_meV_per_atom": 18, "magnetic_order": "ferromagnetic", "kind_of_order_is_decided_in_this_method": false}, "notes_on_the_results": {"notes": ["Spin–orbit coupling is added to the collinear state by second variation. In r²SCAN the spin moments within atomic spheres are Fe1 3.54, Fe2 3.57, Pd1 0.37, Pd2 0.12, Pd3 0.33, Pd4 0.35, Pd5 0.24 μB. The magnetic atoms are taken to be those of Fe1 and Fe2.", "The spins lie in the plane at right angles to c. Along c they cost 0.062 meV per magnetic atom more, so K = −0.128 MJ/m³, to within about 0.039 from the k-points and how they are summed.", "In meV per magnetic atom, the energy along [110] less that along c is made of −0.0288 from spin–orbit coupling in second variation with smearing, −0.0087 from removing the smearing and −0.0242 from the dipolar fields between the atoms (without a sample's shape). Half the change in each element's spin–orbit energy is Fe +0.0073, Pd −0.0352, Ga +0.0010. That splits what two elements cause together equally between them, and would add up to the first part if second order were exact.", "Orbital moments are means over a site's atoms, projected on orthogonalised (Löwdin) atomic orbitals, in second variation, and positive where parallel to the atom's spin.", "As a magnet it has no easy axis, and so no magnetic hardness.", "The dipolar part is summed over the spin density of the run without spin–orbit coupling. It leaves out each atom's field on itself, taking an atom to be all the points that lie nearest to it.", "In its projected form, r²SCAN sees the spin density only along the direction that is being tested, so a tilt of the spins away from that direction has no exchange field.", "The finest k-mesh has 1,600 points. The directions' energies are summed on it by tetrahedra, which have no smearing but converge more slowly with the k-mesh. The density, the spin and orbital moments and the elements' shares have a Gaussian smearing of 0.1 eV. The PAW data and the cutoff, of 561 eV, are the defaults of the DFT code.", "The remaining notes are on the crystal's structure and ground state.", "The magnetic order is undecided, since the lowest states are too close to rank with confidence."]}, "run_times": {"this_property": ["r²SCAN single point (16 atoms, 200 k-points, spin-polarised): 19 s on 8 vCPUs (Intel Xeon).", "NumPy and SciPy, dipolar sum over the spin density: 5 s on 8 vCPUs (Intel Xeon).", "r²SCAN single point with force-theorem magnetic anisotropy, continued from the converged state (16 atoms, 200 k-points, 1,600-point k-mesh for the non-self-consistent bands, spin-polarised): 2.9 min on 8 vCPUs (Intel Xeon).", "Together these used 27 vCPU-minutes."]}}